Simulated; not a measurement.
{"formula": "Ti3TaC2N2", "space_group": "R-3m", "property": "relaxed structure and formation energy", "method": {"name": "r²SCAN", "program": "dft", "known_error": "On compounds other than oxides and halides in our tests, it missed measured formation enthalpies by 0.06 eV per atom and volumes by 1.6% on average. Its competing phases and elements may have used any of our builds. Put on one zero, their energies agreed within 0.13 meV per atom in nine of ten, but about one magnetic run in fifty ended in another state."}, "notes": ["A learned potential took the relaxation's first steps, and DFT finished it. No distortion of lower symmetry was looked for, except any that an order of spins or orbitals brings, so the crystal may be unstable against one.", "The values with spin–orbit coupling rest on a further run, with no atom moved. All the others leave it out.", "The hull is built from a list of measured and predicted phases of these elements, in the same method. Most of those were relaxed by a learned potential and then loosely by DFT, which in a few left the potential's cell as it was.", "In our tests the cohesive energies of 22 transition metals missed by 0.4 eV per atom on average, and a compound carries its elements' errors in proportion.", "The states at the Fermi level are averaged over about 0.1 eV.", "A label such as Ti1 counts that element's sites, in the structure's order.", "Our list of phases has no other structure of this formula, so none was compared."], "values": {"formation_energy_eV_per_atom": -1.408, "energy_above_hull_meV_per_atom": 20, "cohesive_energy_eV_per_atom": 7.26, "band_gap_eV": 0.0, "states_at_fermi_level_per_eV_per_atom": 0.35, "unenhanced_sommerfeld_coefficient_mJ_per_K2_per_mol_of_atoms": 0.83, "density_g_per_cm3": 7.76, "volume_Å3_per_atom": 10.08, "magnetic_order": "none", "formation_energy_with_spin_orbit_eV_per_atom": -1.407, "band_gap_with_spin_orbit_eV": 0.0, "states_at_fermi_level_with_spin_orbit_per_eV_per_atom": 0.35, "dimensions_of_bonding": 3, "is_polar": false, "nearest_neighbours_Å": {"Ti–N": 2.13, "Ti–C": 2.14, "Ta–C": 2.2}, "neighbours": {"Ti1": "6 N at 2.13 Å and 12 Ti (6 at 3.02 and 6 at 3.06 Å) [TiN₆ octahedron]", "Ti2": "3 C at 2.14 Å, 3 N at 2.17 Å, 9 Ti (3 at 3.02 and 6 at 3.06 Å) and 3 Ta at 3.08 Å [TiC₃N₃ octahedron]", "Ta": "6 C at 2.20 Å, 6 Ta at 3.06 Å and 6 Ti at 3.08 Å [TaC₆ octahedron]", "C": "3 Ti at 2.14 Å and 3 Ta at 2.20 Å", "N": "6 Ti (3 at 2.13 and 3 at 2.17 Å)"}, "lowest_mixture_of_other_formulas": [{"formula": "Ti6CN5", "space_group": "C2/m", "share_of_atoms": 0.6, "formation_energy_eV_per_atom": -1.805, "structure_is_from": "Alexandria"}, {"formula": "Ti2Ta3C5", "space_group": "C2/m", "share_of_atoms": 0.25, "formation_energy_eV_per_atom": -0.872, "structure_is_from": "our own calculations"}, {"formula": "TiTa2C3", "space_group": "Immm", "share_of_atoms": 0.15, "formation_energy_eV_per_atom": -0.848, "structure_is_from": "Alexandria"}], "energy_above_that_mixture_meV_per_atom": 20}, "structure": {"cell": {"a": 3.057, "c": 29.889}, "sites": [["Ti", "3a", 0, 0, 0], ["Ti", "6c", 0, 0, 0.2513], ["Ta", "3b", 0, 0, 0.5], ["C", "6c", 0, 0, 0.1227], ["N", "6c", 0, 0, 0.3734]], "relaxed_in": "r²SCAN", "before_relaxation": {"source": "a calculated one, made by putting other elements into a structure from the Materials Project or the Crystallography Open Database and relaxing it with the learned potential PET-OMat", "space_group": "R-3m", "cell": {"a": 3.066, "c": 30.073}, "sites": [["Ti", "3a", 0, 0, 0], ["Ti", "6c", 0, 0, 0.2514], ["Ta", "3b", 0, 0, 0.5], ["C", "6c", 0, 0, 0.1226], ["N", "6c", 0, 0, 0.3733]]}}, "notes_on_the_results": {"notes": ["Through its 6 N, Ti1 shares edges with 12 Ti, and corners with 6 Ti (Ti–N–Ti 179°). Through its 3 C and 3 N, Ti2 shares edges with 9 Ti and 3 Ta, and corners with 3 Ti (Ti–N–Ti 179°) and 3 Ta. Through its 6 C, Ta shares edges with 6 Ti and 6 Ta, and corners with 6 Ti.", "The formation energy is relative to ω-Ti (lower in r²SCAN than its usual form), bcc Ta, graphite and N₂ molecules.", "No lower state came from starting with parallel or opposed spins."]}, "run_times": {"relaxation_and_ground_state": ["r²SCAN single point, 8 runs: from 6 s (8 atoms, 432 k-points, light settings) to 18 s (16 atoms, 256 k-points, spin-polarised, light settings) on 4 vCPUs (AMD EPYC), summing to 80 s.", "r²SCAN single point, 2 runs (16 atoms, spin-polarised, light settings): 9 s (216 k-points) and 13 s (256 k-points) on 16 vCPUs (AMD EPYC).", "r²SCAN relaxation (8 atoms, 432 k-points, 6 steps): 13 s on 4 vCPUs (AMD EPYC).", "r²SCAN single point with band energies (8 atoms, 675 k-points, bands at 276 k-points): 17 s on 4 vCPUs (AMD EPYC).", "r²SCAN single point with density of states (8 atoms, 256 k-points, 2,048-point k-mesh for the density of states): 12 s on 4 vCPUs (AMD EPYC).", "r²SCAN+SOC single point with density of states (8 atoms, 256 k-points, 2,048-point k-mesh for the density of states): 12 s on 16 vCPUs (AMD EPYC).", "Together these used 17 vCPU-minutes."]}}